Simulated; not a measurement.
{"formula": "Ba3Ca2Au4Zn2", "space_group": "P-3m1", "property": "Mössbauer parameters", "of": {"nucleus": "197Au"}, "method": {"name": "r²SCAN", "program": "dft", "known_error": "Those of linear gold(I) were 11 to 38% too small, and those of square-planar gold(III) up to 1.9 mm/s off, most of all where the measured one is near zero."}, "notes": ["Spin–orbit coupling is left out, which can move the gradients at and beside Au. In our tests it moved some heavy elements' by next to nothing, and Bi's in Bi₂Se₃ by over half.", "The line was fitted to shifts from −1.47 to +2.45 mm/s, so one outside that range may be further off."], "values": {"sites": {"Au1": {"isomer_shift_mm_per_s": null, "quadrupole_splitting_mm_per_s": 2.89, "Vzz_1e21_V_per_m2": 27.2, "asymmetry": 0, "Vzz_axis": "along c"}, "Au2": {"isomer_shift_mm_per_s": null, "quadrupole_splitting_mm_per_s": -0.87, "Vzz_1e21_V_per_m2": -8.17, "asymmetry": 0, "Vzz_axis": "along c (towards a neighbouring Ca)"}}}, "structure": {"cell": {"a": 4.731, "c": 17.209}, "sites": [["Ba", "1a", 0, 0, 0], ["Ba", "2c", 0, 0, 0.2531], ["Ca", "2d", "1/3", "2/3", 0.435], ["Au", "2d", "1/3", "2/3", 0.1283], ["Au", "2d", "1/3", "2/3", 0.6236], ["Zn", "2d", "1/3", "2/3", 0.8726]], "relaxed_in": "r²SCAN", "starting_structure": "a calculated one from the Alexandria database"}, "ground_state": {"method": "r²SCAN", "program": "dft", "energy_above_hull_meV_per_atom": 61, "magnetic_order": "none"}, "notes_on_the_results": {"notes": ["The parameters are for atoms at rest. Velocities are for the γ ray of 77.3 keV. The splitting has the sign of eQVzz, for the ground level's tabulated quadrupole moment Q of +547 mb (Stone, IAEA, INDC(NDS)-0833, 2021). A site's number counts its element's sites in the structure's order.", "At Au1 the isomer shift comes out as +5.77 mm/s.", "At Au2 the isomer shift comes out as +8.31 mm/s.", "By Löwdin's projections in the DFT code, Au1's d orbitals hold 9.74 electrons, and dxy + dx²−y² − (dxz + dyz)/2 − dz² is −0.01, with z along the axis of Vzz; Au2's d orbitals hold 9.70 electrons, and dxy + dx²−y² − (dxz + dyz)/2 − dz² is 0.00, with z along the axis of Vzz. These counts move charge from anions to cations, so they compare only between sites with like neighbours, and to about 0.03 electron. A positive imbalance makes Vzz more positive, but uneven p orbitals, which aren't counted, often outweigh it.", "The isomer shift is against a source in Pt, from the density at the nucleus by a straight line that is fitted to the measured shifts of 12 sites. It misses those by nearly a fifth of their range, so the shift isn't given as a value."]}, "run_times": {"this_property": ["r²SCAN single point with electric field gradients (11 atoms, 784 k-points): 2.7 min on 4 vCPUs (Intel Xeon).", "r²SCAN single point with electric field gradients on a coarser k-mesh as a check (11 atoms, 324 k-points): 43 s on 4 vCPUs (Intel Xeon).", "r²SCAN single point (11 atoms, 324 k-points): 38 s on 4 vCPUs (AMD EPYC).", "Together these used 16 vCPU-minutes."]}}